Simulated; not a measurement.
{"formula": "Mg2NiO4", "space_group": "Imma", "property": "magnetic ground state among collinear orders", "method": {"name": "r²SCAN+U (U = 2.4 eV on Ni)", "program": "dft", "known_error": "On oxides and halides with a U in our tests, it told rightly whether a magnet has a net moment or is an antiferromagnet in 158 of 184, missed measured ordered moments by 0.3 μB on average, and gave an order to 10 of 11 that really have none. Its competing phases and elements may have used one too. Put on one zero, their energies agreed within 0.13 meV per atom in nine of ten, but about one magnetic run in fifty ended in another state."}, "notes": ["In a compound of low-spin Fe, Co or Ni without moments, the gap in r²SCAN+U can be too wide as well as too narrow."], "values": {"magnetic_order": "none", "kind_of_order_is_decided_in_this_method": true, "net_moment_μB_per_formula_unit": 0.0}, "structure": {"cell": {"a": 5.778, "b": 5.806, "c": 8.367}, "sites": [["Mg", "4a", 0, 0, 0], ["Mg", "4e", 0, 0.25, 0.6069], ["Ni", "4c", 0.25, 0.25, 0.25], ["O", "8h", 0, 0.0339, 0.2494], ["O", "8i", 0.2349, 0.25, 0.0271]], "relaxed_in": "r²SCAN+U (U = 2.4 eV on Ni)", "starting_structure": "a guess, made by putting other elements into another crystal's structure, and relaxing or resizing it with learned potentials"}, "ground_state": {"method": "r²SCAN+U", "program": "dft", "energy_above_hull_meV_per_atom": 95}, "notes_on_the_results": {"notes": ["No lower state came from starting with parallel spins."]}}